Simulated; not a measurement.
{"formula": "WNiRh2", "space_group": "Pmmn", "property": "relaxed structure and formation energy", "method": {"name": "r²SCAN", "program": "dft", "known_error": "On alloys and other crystals with few anions or none in our tests, it missed measured formation enthalpies by 0.05 eV per atom and volumes by 1.5% on average. Its competing phases and elements may have used any of our builds. Put on one zero, their energies agreed within 0.13 meV per atom in nine of ten, but about one magnetic run in fifty ended in another state."}, "notes": ["A learned potential took the relaxation's first steps, and DFT finished it. No distortion of lower symmetry was looked for, except any that an order of spins or orbitals brings, so the crystal may be unstable against one.", "The values with spin–orbit coupling rest on a further run, with no atom moved. All the others leave it out.", "The hull is built from a list of measured and predicted phases of these elements, in the same method. Most of those were relaxed by a learned potential and then loosely by DFT, which in a few left the potential's cell as it was.", "In our tests the cohesive energies of 22 transition metals missed by 0.4 eV per atom on average, and a compound carries its elements' errors in proportion.", "The states at the Fermi level are averaged over about 0.1 eV.", "The formation energy is relative to bcc W, ferromagnetic fcc Ni and fcc Rh.", "Our list of phases has no other structure of this formula, so none was compared."], "structure": {"origin_choice": 2, "cell": {"a": 4.248, "b": 5.41, "c": 4.64}, "sites": [["W", "2a", 0.25, 0.25, 0.1626], ["Ni", "2b", 0.25, 0.75, 0.166], ["Rh", "4e", 0.25, 0.0032, 0.6792]], "relaxed_in": "r²SCAN", "before_relaxation": {"source": "a calculated one from the Alexandria database", "space_group": "Pmmn", "origin_choice": 2, "cell": {"a": 4.291, "b": 5.474, "c": 4.691}, "sites": [["W", "2a", 0.25, 0.25, 0.1633], ["Ni", "2b", 0.25, 0.75, 0.1662], ["Rh", "4e", 0.25, 0.0031, 0.6796]]}}, "values": {"formation_energy_eV_per_atom": -0.228, "energy_above_hull_meV_per_atom": 0, "cohesive_energy_eV_per_atom": 6.1, "band_gap_eV": 0.0, "states_at_fermi_level_per_eV_per_atom": 0.68, "unenhanced_sommerfeld_coefficient_mJ_per_K2_per_mol_of_atoms": 1.6, "density_g_per_cm3": 13.96, "volume_Å3_per_atom": 13.33, "magnetic_order": "none", "formation_energy_with_spin_orbit_eV_per_atom": -0.221, "band_gap_with_spin_orbit_eV": 0.0, "states_at_fermi_level_with_spin_orbit_per_eV_per_atom": 0.68, "dimensions_of_bonding": 3, "is_polar": false, "nearest_neighbours_Å": {"Ni–Rh": 2.61, "W–Rh": 2.61}, "neighbours": {"W": "8 Rh (2 at 2.61, 4 at 2.63 and 2 at 2.74 Å) and 4 Ni (2 at 2.61 and 2 at 2.71 Å) [anticuboctahedron]", "Ni": "8 Rh (4 at 2.61, 2 at 2.64 and 2 at 2.75 Å) and 4 W (2 at 2.61 and 2 at 2.71 Å) [anticuboctahedron]", "Rh": "4 Ni (2 at 2.61, 1 at 2.64 and 1 at 2.75 Å), 4 W (1 at 2.61, 2 at 2.63 and 1 at 2.74 Å) and 4 Rh (1 at 2.67, 2 at 2.70 and 1 at 2.74 Å) [anticuboctahedron]"}, "shortest_distances_of_other_pairs_Å": {"W–W": 3.76, "Ni–Ni": 3.77}, "lowest_mixture_of_other_formulas": [{"formula": "WRh3", "space_group": "P6_3/mmc", "share_of_atoms": 0.5, "formation_energy_eV_per_atom": -0.28, "structure_is_from": "the Materials Project"}, {"formula": "WNi2Rh", "space_group": "Pnma", "share_of_atoms": 0.5, "formation_energy_eV_per_atom": -0.149, "structure_is_by_analogy": true}], "energy_above_that_mixture_meV_per_atom": -13}, "notes_on_the_results": {"notes": ["The relaxed crystal is itself among the listed phases, one from Alexandria.", "No lower state came from starting with parallel or opposed spins. The first, coarse run had moments, which died in the relaxation."]}, "run_times": {"relaxation_and_ground_state": ["The learned potential PET-OMat, first guess at the structure, which DFT may not use (8 atoms): 9 s on 4 vCPUs (AMD EPYC).", "r²SCAN single point, 9 runs (8 atoms): from 9 s (300 k-points, light settings) to 20 s (864 k-points) on 4 vCPUs (AMD EPYC), summing to 2.3 min.", "r²SCAN single point, 4 runs (16 atoms, spin-polarised, light settings): from 11 s (150 k-points) to 16 s (192 k-points) on 16 vCPUs (AMD EPYC), summing to 58 s.", "r²SCAN relaxation, 3 runs (8 atoms): from 12 s (864 k-points, 4 steps) to 22 s (360 k-points, spin-polarised, 6 steps) on 16 vCPUs (AMD EPYC), summing to 47 s.", "r²SCAN single point with band energies (8 atoms, 420 k-points, bands at 342 k-points): 9 s on 16 vCPUs (AMD EPYC).", "r²SCAN single point with density of states (8 atoms, 216 k-points, 1,728-point k-mesh for the density of states): 11 s on 16 vCPUs (AMD EPYC).", "r²SCAN+SOC single point with density of states (8 atoms, 216 k-points, 1,728-point k-mesh for the density of states): 37 s on 16 vCPUs (AMD EPYC).", "Together these used 53 vCPU-minutes."]}}